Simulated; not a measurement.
{"formula": "BaSrAs2", "space_group": "P-62m", "property": "Seebeck coefficient against doping and temperature", "of": {"carriers": "electrons"}, "method": {"name": "Boltzmann equation at a constant relaxation time, on r²SCAN's bands with spin–orbit coupling and without rVV10", "program": "The DFT code and BoltzTraP2 26.3.1", "known_error": "In our tests on 18 doped crystals with gaps under 1 eV in r²SCAN, it missed 76 measured coefficients by 24 μV/K in the median, and nine in ten by under 100."}, "notes": ["BoltzTraP2 interpolated the bands from 150 k-points that symmetry leaves distinct, and misses further points near the edges by about 1 meV.", "The undoped values hang on the gap, and the coefficient above all on the assumption that electrons and holes have the same relaxation time. At 300 K they hold only for a perfect crystal, since a real one's defects can outnumber so few carriers.", "Each mass is that of one parabolic band with as many electrons and the same conductivity or Seebeck coefficient. Those are of the electrons alone, and count the undoped crystal's own among them.", "While one sign of carrier conducts, the coefficient depends on how the relaxation time changes with energy, and not on its length. The second set of values has scattering in proportion to the density of states, which in doped crystals missed measurements by more, nearly always falling short, and sometimes had the wrong sign.", "Doping only moves the Fermi level in the static crystal's bands, which is crude at 10²¹ per cm³. Phonon drag and polarons are left out, and whether the crystal can be so doped or so heated isn't calculated."], "caution": "Some of these results are doubtful; see the notes after them.", "values": {"net_doping_per_cm3": [1e+18, 1e+19, 1e+20, 1e+21], "seebeck_coefficient_microvolt_per_K": {"300 K": [-440, -255, -138, -43], "600 K": [-534, -406, -232, -78], "900 K": [-318, -406, -281, -103]}, "seebeck_coefficient_with_scattering_by_density_of_states_microvolt_per_K": {"300 K": [-351, -163, -32, -44], "600 K": [-416, -278, -119, -67], "900 K": [-227, -301, -189, -81]}, "seebeck_coefficient_by_axis_microvolt_per_K": {"a": {"300 K": [-415, -226, -89, -9], "600 K": [-316, -333, -159, -24], "900 K": [133, -147, -205, -63]}, "c": {"300 K": [-445, -260, -145, -44], "600 K": [-567, -415, -239, -80], "900 K": [-406, -434, -286, -105]}}, "conductivity_over_relaxation_time_1e18_per_ohm_m_s": {"300 K": [0.087, 0.85, 7.7, 63], "600 K": [0.088, 0.75, 7.1, 61], "900 K": [0.47, 0.86, 6.6, 58]}, "conductivity_over_relaxation_time_by_axis_1e18_per_ohm_m_s": {"a": {"300 K": [0.022, 0.21, 1.4, 3.9], "600 K": [0.017, 0.12, 0.98, 3.5], "900 K": [0.11, 0.13, 0.71, 3.3]}, "c": {"300 K": [0.22, 2.1, 20, 180], "600 K": [0.23, 2.0, 19, 180], "900 K": [1.2, 2.3, 18, 170]}}, "undoped_seebeck_coefficient_microvolt_per_K": {"300 K": -412, "600 K": -304, "900 K": -292}, "undoped_seebeck_coefficient_with_scattering_by_density_of_states_microvolt_per_K": {"300 K": -521, "600 K": -239, "900 K": -205}, "undoped_seebeck_coefficient_by_axis_microvolt_per_K": {"a": {"300 K": 148, "600 K": 188, "900 K": 169}, "c": {"300 K": -619, "600 K": -446, "900 K": -390}}, "undoped_conductivity_over_relaxation_time_1e18_per_ohm_m_s": {"300 K": 8.3e-05, "600 K": 0.039, "900 K": 0.44}, "undoped_conductivity_over_relaxation_time_by_axis_1e18_per_ohm_m_s": {"a": {"300 K": 3.4e-05, "600 K": 0.013, "900 K": 0.12}, "c": {"300 K": 0.00018, "600 K": 0.091, "900 K": 1.1}}, "undoped_carriers_of_each_sign_per_cm3": {"300 K": 670000000000000.0, "600 K": 3.7e+17, "900 K": 5e+18}, "fermi_level_above_the_conduction_band_bottom_eV": {"300 K": [-0.06, 0.01, 0.1, 0.27], "600 K": [-0.19, -0.08, 0.06, 0.27], "900 K": [-0.24, -0.18, 0.0, 0.26]}, "conductivity_mass_in_electron_masses": {"300 K": [0.32, 0.33, 0.37, 0.45], "600 K": [0.38, 0.38, 0.4, 0.46], "900 K": [0.42, 0.42, 0.43, 0.48]}, "seebeck_mass_in_electron_masses": {"300 K": [0.66, 0.71, 1.2, 1.4], "600 K": [1.2, 1.2, 1.4, 1.3], "900 K": [1.3, 1.3, 1.4, 1.2]}, "highest_power_factor_over_relaxation_time_1e10_W_per_m_K2_s": {"300 K": 23, "600 K": 53, "900 K": 76}, "doping_at_that_power_factor_per_cm3": {"300 K": 4e+20, "600 K": 4e+20, "900 K": 5e+20}, "seebeck_coefficient_at_that_power_factor_microvolt_per_K": {"300 K": -94, "600 K": -142, "900 K": -162}, "with_a_coefficient_of_at_least_100_microvolt_per_K": {"highest_power_factor_over_relaxation_time_1e10_W_per_m_K2_s": {"300 K": 23}, "doping_at_that_power_factor_per_cm3": {"300 K": 3e+20}, "seebeck_coefficient_at_that_power_factor_microvolt_per_K": {"300 K": -101}}, "gap_of_these_bands_eV": 0.51}, "structure": {"cell": {"a": 8.446, "c": 6.439}, "sites": [["Ba", "3f", 0.3595, 0, 0], ["Sr", "3g", 0.6901, 0, 0.5], ["As", "2e", 0, 0, 0.1976], ["As", "4h", "1/3", "2/3", 0.3052]], "relaxed_in": "r²SCAN+rVV10", "starting_structure": "a calculated one from the Open Quantum Materials Database"}, "ground_state": {"method": "r²SCAN+rVV10", "program": "dft", "energy_above_hull_meV_per_atom": 3, "magnetic_order": "none"}, "notes_on_the_results": {"notes": ["The undoped crystal's own electrons and holes change the coefficient by 10 μV/K or more up to 10¹⁸ per cm³ at 600 K and up to 10¹⁹ at 900 K, and the second set's often at heavier doping and lower temperature too. Those values hang on the gap, and on giving electrons and holes the same relaxation time. r²SCAN usually makes a gap too narrow. HSE06 gives these bands a gap of 0.82 eV.", "The bands have a gap of 0.51 eV, against a gap of 0.59 eV without spin–orbit coupling.", "Within 0.3 eV of their bottom, the conduction bands have minima at A (one valley) and at A (one valley, 0.09 eV higher). Valleys with a barrier of under 15 meV between them count as one.", "The values without an axis are for grains of all orientations side by side. It can conduct under 5% as well in the plane of a and b as it does at best, so the coefficient there is of little use, and a few carriers of the other sign can set it.", "The highest power factor is sought among the dopings of 10¹⁷ to 10²¹ per cm³ that give the coefficient the carriers' own sign, and leave the Fermi level within 0.5 eV of the gap. At 300 K its coefficient is under 100 μV/K in size, so the carriers' own conduction of heat would leave a poor thermoelectric.", "The remaining notes are on the crystal's structure and ground state.", "At its size, the gap in r²SCAN+rVV10 is typically 20 to 40% too narrow, by our tests, and can be under half the real one."]}, "run_times": {"this_property": ["r²SCAN single point, 2 runs (12 atoms): 16 s (36 k-points) and 22 s (150 k-points) on 4 vCPUs (AMD EPYC).", "r²SCAN single point with band energies (12 atoms, 80 k-points, bands at 64 k-points): 20 s on 16 vCPUs (AMD EPYC).", "r²SCAN single point with band energies, 2 runs (12 atoms, 80 k-points): 17 s (bands at 6 k-points) and 45 s (bands at 13 k-points) on 4 vCPUs (AMD EPYC).", "r²SCAN+SOC single point with band energies, 4 runs (12 atoms, 80 k-points): from 22 s (bands at 10 k-points) to 84 s (bands at 87 k-points) on 16 vCPUs (AMD EPYC), summing to 3.2 min.", "BoltzTraP2, band interpolation and Boltzmann transport (12 atoms, 18 bands, 150 irreducible k-points): 9 s on 4 vCPUs (AMD EPYC).", "BoltzTraP2, band interpolation and search for valleys (12 atoms, 18 bands, 150 irreducible k-points): 6 s on 4 vCPUs (AMD EPYC).", "Together these used 65 vCPU-minutes."]}}